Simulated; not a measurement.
{"film": "amorphous In–Ga oxide (In:Ga = 1:2)", "defect": "one Cl in place of an O", "series": "Cl atoms in place of O in amorphous In–Ga oxide (In:Ga = 1:2), from site to site", "method": "Plane-wave PAW DFT in our DFT code, at the one k-point (¼, ¼, ¼) and at the film's own fixed lattice. r²SCAN found the structures, with the middle of a smooth cutoff at 330 eV in the searches and then at 540 eV. HSE06, DD-PBE0 and HISS are single points at those structures, at 510 eV. DD-PBE0 has 1/ε∞ = 0.284 of exact exchange, by the film's calculated ε∞, and HISS is a double range-separated hybrid. An even number of electrons was relaxed without spin, and then tested for a lower magnetic state in r²SCAN, but not in the hybrids. \"HSE06, relaxed\" is no single point, but has each structure converged again in HSE06. At each charge DFT relaxed starting structures about the site. Where a first round of those gave a form of the wanted sort, with an even number of electrons, a learned potential proposed more. The lowest form of that sort was taken, which needn't be the lowest in the cell. Where hops were searched, it then settled, step by step, into any lower minimum that it reaches with its charge kept, either over less than 0.2 eV or, if that minimum is no hop away, by a way no higher than its lowest hop. The film wasn't annealed about it. At +1 it's the ion Cl⁻ at the chosen O's site, or within 2.5 Å of it. At −1, r²SCAN searched for a form that traps two further electrons on metals, of which one lies within 4.2 Å of that site or of the ion. Where there is none, or the level (+1/−1) lies over the conduction edge, it's a shallow donor as far as this search shows, and any such trap is at most metastable. Its starts had the ion at or beside its site, so that form and level are for an ion that has had no time to diffuse away. Parting into a neutral vacancy and a distant ion is often lower, and is estimated apart, where both were calculated. That adds the vacancy's formation energy to that of the added ion that is its cell's lowest in r²SCAN, with no interaction or barrier. Charge 0 wasn't searched, since all three traps of one electron that we tested gave it to the band in a larger cell. A formation energy has the Fermi level at the same method's conduction edge, counts Cl from ½Cl₂ and O from ½O₂ at rest, and has Kumagai and Oba's correction for a charge's images. A level (q/q′) is the Fermi level at which those charges' lowest forms tie. Unless they say otherwise, levels are counted from the same method's conduction edge in the perfect cell, with its atoms at rest, so a positive one is in the band. The valence edge is that cell's highest filled level, and a level under it means that the holes would rather be in the band. Two charges' forms may lie at different places, and what is calculated from both then includes the energy of that move. The edges are from a 2×2×2 mesh through Γ. Electrons that spread over more than a quarter of the atoms are the band's, and give no value. Atoms' charges and spins, lengths and harmonic wavenumbers are r²SCAN's, the last with all but the defect's own atoms held. A free energy adds the ideal gases, those atoms' modes and an O₂'s spin states, less the chosen O's three modes for each O of the film that those atoms include or replace, and no other change in the film's vibrations or edges. To see whether the glass itself had relaxed, each of r²SCAN's forms was undone and relaxed, which can miss a gain. A form one hop away wasn't, and may include one. It's the end of a hop that was recorded, and others may end lower. In, Ga and Zn count as bonded to O, F or N within 2.65, 2.35 and 2.5 Å, and to Cl within 0.35 more. Two anions are bonded within 2.1 Å, or 2.3 with Cl. A metal's count of O leaves out an added O₂. Its bond to O is broken or made if it passes that length by 0.15 Å on both sides. Coordinates are in Å from the middle of the defect's anions, or from the O that has most of a lone hole, as are a form's distances to the chosen site and to other forms. The film's change leaves out any atom that is added or taken out, with its bonds.", "film's_making": "The film is modelled by 8 cubic, periodic and stoichiometric cells of 180 atoms, with no surface and no hydrogen of their own. A learned potential cooled each from a melt, at 10 K/ps from 1,900 to 700 K, at no pressure. r²SCAN relaxed the cells to zero pressure, though a cube keeps a shear stress of about 1 GPa, and aged them: it put a vacancy (neutral, and +2) or a proton at each O, or a hydride beside each metal atom, relaxed, undid that and relaxed again, and kept any form that was over 0.04 eV lower with no O–O or metal–metal bond. A wider search can still find lower ones. A sputtered or ALD film isn't made so, and its structure may differ.", "known_errors": "At 30 sites of ten such defects in three compositions, r²SCAN's search was repeated with up to twice the starts and other random shakes. Of their 55 forms, 51 kept their energy within 0.05 eV. The other four differed by 0.3 to 0.5 eV (20 to 35% of r²SCAN's mean gap), two each way, so a search can miss a lower form. The two that fell were among the five traps beside F or Cl, so the level (+1/−1) may well be too high, there by 0.15 eV. In cells four times as large, relaxed again in r²SCAN at the lower cutoff and with no new search, 55 formation energies moved by 0.13 eV, and 39 levels by 0.12 (root mean squares; both about 9% of that gap). Those of charged added O, of two holes and of two trapped electrons moved by up to 0.5. At the same structures, 16 r²SCAN levels differed in VASP by 0.04 eV, and 47 formation energies by 0.08 (root mean squares; 3 and 6% of that gap). At 15 sites this defect's formation energy at +1 was higher there, by 0.13 eV (9%) on average, for a reason that we haven't traced. From each method's conduction edge, 27 two-electron levels of added O, and of N, F or Cl in an O's place, lay on average 0.60 eV higher in r²SCAN than in the RPA with G₀W₀'s edge, and 0.42 higher in HSE06 (20 and 14% of G₀W₀'s gap). DD-PBE0's and HISS's differed from the RPA's by 2 and 4% of it (root mean squares).", "lab_check": "No energy or level of this defect in an amorphous film was compared with a measurement, so those and their trends with composition are unchecked. In crystals, the enthalpies of making ZnCl₂, GaCl₃ and InCl₃ from their metals' oxides and Cl₂, with O₂ given off, were compared with measured ones, at 298 K and with r²SCAN's harmonic modes. HSE06's were 0.06 eV off for each Cl (a root mean square; 25% of these small enthalpies), within our bar of 0.2 eV, r²SCAN's 28%, DD-PBE0's 24% and HISS's 9%. HSE06's changes between metals were off by 12% of the measured changes, within our bar of 50%. None has dispersion, which would lower these open crystals, so errors may cancel there. HSE06's gap of amorphous InGaZnO₄ is 21% under measured ones, and DD-PBE0's and HISS's are 8 to 9% over.", "cell": {"atoms": "In24 Ga48 O108", "side_Å": 13.1, "film's_density_g/cm³": 5.82}, "site": "cell 4, site 120 (Ga3), an O that was chosen at random, apart from its cell's others", "that_O_in_the_perfect_film": {"its_metals_(and_how_many_O_each_has)": "Ga at 1.87 Å (4 O), Ga at 1.88 Å (4 O), Ga at 2.04 Å (6 O)", "Bader_charge_e": -1.31, "electron's_potential_energy_over_the_mean_at_O_eV": -0.26, "atoms_within_3.5_Å_of_it_xyz": "O 0.00 0.00 0.00; Ga -0.05 1.19 1.44; Ga -0.15 0.54 -1.80; Ga 0.90 -1.79 0.37; O 2.50 -0.90 -0.32; O 1.19 -0.84 2.48; Ga 2.66 0.86 -0.77; O 0.26 -2.62 -1.28; O 1.51 1.14 -2.29; O 2.00 2.20 0.24; O -1.73 0.82 2.29; O -1.14 -0.77 -2.65; O -1.10 2.70 0.71; O -0.54 -2.63 1.46; O -1.35 1.89 -2.10; Ga -1.54 -2.30 -1.62; O -3.42 0.41 -0.14; Ga -2.81 1.82 0.94"}, "cell's_gap_eV": {"r²SCAN": 1.86, "HSE06": 2.96, "DD-PBE0": 4.0, "HISS": 3.95, "HSE06, relaxed": 3.01}, "calculated_static_permittivity_in_the_correction": 12.8, "charges": [{"charge": "+1", "starting_structures": "26", "it_is": "a chloride ion", "its_anions": [{"atom": "Cl", "its_metals_(and_how_many_O_each_has)": "Ga at 2.25 Å (3 O), Ga at 2.45 Å (4 O)", "Bader_charge_e": -0.63}], "from_the_chosen_site_Å": 0.36, "film's_change": {"furthest_move": "Ga by 1.31 Å", "move_over_0.5_Å": "2 Ga and 2 O", "bonds_broken": "1 Ga–O", "bonds_made": "1 In–O and 3 Ga–O"}, "atoms_within_3.5_Å_xyz": "Cl 0.00 0.00 0.00; Ga 0.28 1.31 1.81; Ga 1.24 -2.08 0.34; O 2.72 -0.96 -0.30; O -0.71 2.75 0.86; Ga -1.22 -2.15 -1.64; Ga 2.81 0.83 -0.65; O -0.67 -0.75 -2.84; O 0.52 -2.71 -1.28; O -1.43 0.97 2.51; O -3.03 0.45 -0.05; O -0.11 -2.66 1.56; O 1.74 1.60 -1.99; O 1.43 -0.61 2.68; Ga 0.38 0.81 -2.98; O -0.94 1.96 -2.28; Ga -2.44 1.89 1.02; O 2.48 2.16 0.52; O -2.24 -2.51 -0.12; Ga -2.61 1.28 -1.73", "its_own_atoms'_wavenumbers_cm⁻¹": [298, 232, 172], "formation_energy_eV": {"r²SCAN": 1.9, "HSE06": 2.29, "DD-PBE0": 2.72, "HISS": 2.83, "HSE06, relaxed": 2.3}, "of_which_the_images'_correction_in_r²SCAN_eV": 0.11, "to_add_for_a_free_energy_eV": {"against": "1 bar of Cl₂ and 0.2 bar of O₂"}}, {"charge": "−1", "starting_structures": "45, of which 26 shared their charge with a band, or had no bond to hold it", "it_is": "a chloride ion, with two electrons trapped near it", "its_anions": [{"atom": "Cl", "its_metals_(and_how_many_O_each_has)": "Ga at 2.25 Å (4 O), Ga at 2.52 Å (5 O)", "Bader_charge_e": -0.65}], "trapped_electrons": {"of_the_highest_filled_level": "Ga with 3 O has 20% (and gains 0.65 e), Ga with 3 O has 18% (and gains 0.57 e)", "closest_of_those_metals": "Ga–Ga at 2.45 Å, against 3.01 in the perfect film"}, "from_the_chosen_site_Å": 0.7, "film's_change": {"furthest_move": "O by 1.93 Å", "move_over_0.5_Å": "4 O, 2 Ga and 1 In", "bonds_broken": "1 In–O and 3 Ga–O", "bonds_made": "2 Ga–O"}, "atoms_within_3.5_Å_xyz": "Cl 0.00 0.00 0.00; Ga 0.66 1.80 1.19; Ga 1.55 -1.97 0.20; O -1.10 1.42 2.21; Ga -0.83 -1.99 -1.95; O -2.86 0.64 -0.31; O 2.88 -0.74 -0.33; O 0.13 -2.78 1.22; O 1.80 -0.97 2.28; O 0.90 -2.52 -1.56; O -0.38 -0.49 -3.04; O -1.95 -2.39 -0.48; Ga 2.75 0.87 -1.21; Ga 0.88 1.11 -2.79; Ga -2.20 2.11 0.73; O -0.62 2.11 -2.31; O -0.50 3.12 0.52; O 2.33 2.25 0.02; Ga -2.30 1.42 -1.96", "its_own_atoms'_wavenumbers_cm⁻¹": [295, 219, 161], "trapped_electrons'_Kohn–Sham_level_from_the_conduction_edge_eV": {"r²SCAN": -0.69, "HSE06": -1.38, "DD-PBE0": -2.33, "HISS": -2.04, "HSE06, relaxed": -1.39}, "formation_energy_eV": {"r²SCAN": 3.98, "HSE06": 3.98, "DD-PBE0": 3.57, "HISS": 3.84, "HSE06, relaxed": 3.91}, "of_which_the_images'_correction_in_r²SCAN_eV": 0.12, "to_add_for_a_free_energy_eV": {"against": "1 bar of Cl₂ and 0.2 bar of O₂"}}], "between_the_charges'_forms_in_r²SCAN_Å": {"+1 and −1": 0.5}, "levels_from_the_conduction_edge_eV": {"(+1/−1)": {"r²SCAN": 1.04, "HSE06": 0.84, "DD-PBE0": 0.42, "HISS": 0.51, "HSE06, relaxed": 0.81}}, "stablest_of_these_charges_at_the_conduction_edge,_before_any_hop": {"r²SCAN": "+1", "HSE06": "+1", "DD-PBE0": "+1", "HISS": "+1", "HSE06, relaxed": "+1"}, "those_methods_agree_on_it": true, "formation_energy_of_this_site's_bare_vacancy,_before_any_settling_elsewhere,_by_charge_eV": {"+2": {"r²SCAN": 3.9, "HSE06": 4.02, "DD-PBE0": 4.92, "HISS": 4.99, "HSE06, relaxed": 4.06}, "0": {"r²SCAN": 4.52, "HSE06": 4.3, "DD-PBE0": 4.36, "HISS": 4.68, "HSE06, relaxed": 4.3}}, "energy_of_filling_it_from_½Cl₂,_with_electrons_at_the_conduction_edge_eV": {"from charge 0 to +1": {"r²SCAN": -2.62, "HSE06": -2.01, "DD-PBE0": -1.64, "HISS": -1.84, "HSE06, relaxed": -2.0}, "from charge +2 to +1": {"r²SCAN": -2.0, "HSE06": -1.73, "DD-PBE0": -2.2, "HISS": -2.16, "HSE06, relaxed": -1.77}}, "if_it_parts_into_that_vacancy_and_a_distant_ion": {"added_ions_compared_in_this_cell": 1, "formation_energy_of_the_lowest_at_−1_eV": {"r²SCAN": -0.72, "HSE06": -0.64, "DD-PBE0": -1.14, "HISS": -1.25, "HSE06, relaxed": -0.69}, "its_sum_with_the_neutral_vacancy's_eV": {"r²SCAN": 3.81, "HSE06": 3.66, "DD-PBE0": 3.23, "HISS": 3.43, "HSE06, relaxed": 3.61}, "that_sum_over_the_searched_form_at_−1_eV": {"r²SCAN": -0.18, "HSE06": -0.32, "DD-PBE0": -0.34, "HISS": -0.41, "HSE06, relaxed": -0.3}, "level_(+1/−1)_with_that_sum,_from_the_conduction_edge_eV": {"r²SCAN": 0.95, "HSE06": 0.68, "DD-PBE0": 0.25, "HISS": 0.3, "HSE06, relaxed": 0.66}}, "notes": ["At charge +1, this is the form into which it settled while its hops were searched, 0.27 eV under the first search's lowest in r²SCAN. ", "At charge +1, the film doesn't go back once the defect is undone, but in r²SCAN stays 0.55 eV over where it began.", "In r²SCAN, HSE06, DD-PBE0, HISS and relaxed HSE06 it's a shallow donor here, unless the ion can leave its site behind, and this form at −1 is at most metastable."], "note_on_the_runs": "A run of rough relaxations has up to four, with the time of all and the steps of the longest.", "run_times": ["rough r²SCAN relaxations of a search, in our DFT code, 46 runs (180 atoms): 138 to 4,426 s each on 4 vCPUs (AMD EPYC, AMD EPYC 9755, Intel Xeon).", "relaxations with a learned potential, and not DFT (180 atoms): 6 s on one shared H100.", "r²SCAN relaxation and single point, in our DFT code, 4 runs (180 atoms): 230 to 743 s each on 8 vCPUs (AMD EPYC 9755, Intel Xeon).", "single points in HSE06, DD-PBE0, HISS, with the search for lower states, in our DFT code, 3 runs (180 atoms): 41 to 54 s each on one H100.", "HSE06 relaxation and single point, in our DFT code, 3 runs (180 atoms): 23 to 25 s each on one H100.", "r²SCAN force constants by finite differences, in our DFT code, 4 runs (180 atoms): 234 to 646 s each on 8 vCPUs (AMD EPYC, AMD EPYC 9755, Intel Xeon).", "the molecule Cl₂ in each method, with its modes, in our DFT code (2 atoms): 572 s on 8 vCPUs (Intel Xeon).", "the molecule O₂ in each method, in our DFT code (2 atoms): 44 s on one H200.", "rough r²SCAN relaxations of a search, in our DFT code (180 atoms): 8 s on one H200.", "r²SCAN relaxation and single point, in our DFT code (180 atoms): 12 s on one H200.", "single points in HSE06, DD-PBE0, HISS, with the search for lower states, in our DFT code (180 atoms): 38 s on one H200.", "HSE06 relaxation and single point, in our DFT code (180 atoms): 19 s on one H200.", "single points in r²SCAN, HSE06, DD-PBE0, HISS, with the search for lower states, in our DFT code (180 atoms): 125 s on one H200.", "single points in HSE06, with the search for lower states, in our DFT code (180 atoms): 38 s on one H200."]}